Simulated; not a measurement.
{"formula": "CaSiO3", "space_group": "P2_1/c", "property": "orbital make-up of the electronic states", "method": {"name": "r²SCAN, with Löwdin's projections of the states", "program": "our DFT code", "known_error": "In our tests on 61 crystals, our DFT code and VASP agreed within 0.05 eV on a centre and 1 point on a share nine times in ten, but another choice of orbitals often changes a share by 10 to 60% of itself, and typically moves a centre by 0.1 eV, or by 0.3 for an early metal's d and 0.7 for a metal's p."}, "notes": ["Our DFT code projects the states on free atoms' orbitals, made orthogonal by Löwdin's method, and our own script averages over energy, so counts and shares are approximate.", "A shell's centre is the mean energy of the middle 80% of its filled states, over all its element's atoms, and its marks are the means around their 10% and 90% points. Its count includes its share of the bonds, so a formally empty shell has one too.", "What a shell has below the lowest energy that is counted, as in the 2s bands of N, O and F, is left out, so its count can be short.", "Energies are from the valence-band top, and states are counted down to −12 eV. A shell may have gaps between its marks, so its centre is a mean and needn't be a level. Weight in a distant band can pull a mark far out, and the centre too.", "The shares of the highest filled and the lowest empty state are means over any states that are degenerate with them. Those within 0.3 eV can differ, since a flatter band nearby can outweigh that state.", "The empty d shell of Ca is projected on for the shares, and not for the counts.", "The d shell of Ca is wide enough to take in part of the neighbours' states, so its weight in the filled states can be too high.", "The remaining notes are on the crystal's structure and ground state.", "The gap in r²SCAN is typically 20 to 30% too narrow, by our tests."], "caution": "Some of these results are doubtful; see the notes after them.", "values": {"filled_shells": {"Si 3p": {"electrons_per_atom": 0.9, "centre_eV": -3.81, "lower_mark_eV": -6.7, "upper_mark_eV": -1.4}, "O 2p": {"electrons_per_atom": 5.2, "centre_eV": -2.05, "lower_mark_eV": -5.2, "upper_mark_eV": -0.4}}, "shares_within_0.3_eV_of_the_valence_band_top_percent": {"O 2p": 95, "Ca 3d": 2, "Si 3p": 1, "the rest": 2}, "shares_within_0.3_eV_of_the_conduction_band_bottom_percent": {"Ca 3d": 4, "O 2p": 3, "Si 3p": 2, "the rest": 90}, "shares_of_the_highest_filled_state_percent": {"O 2p": 96, "Ca 3d": 2, "the rest": 2}, "shares_of_the_lowest_empty_state_percent": {"Ca 3d": 3, "Si 3p": 2, "O 2p": 2, "the rest": 94}}, "structure": {"cell": {"a": 7.075, "b": 7.32, "c": 15.417, "beta": 95.51}, "sites": [["Ca", "4e", 0.0289, 0.1246, 0.2527], ["Ca", "4e", 0.2601, 0.6266, 0.5998], ["Ca", "4e", 0.2632, 0.1218, 0.602], ["Si", "4e", 0.2306, 0.1584, 0.9075], ["Si", "4e", 0.2306, 0.5924, 0.9076], ["Si", "4e", 0.4434, 0.6238, 0.3015], ["O", "4e", 0.0346, 0.6392, 0.8494], ["O", "4e", 0.0358, 0.1124, 0.8479], ["O", "4e", 0.2337, 0.1223, 0.0092], ["O", "4e", 0.2369, 0.6278, 0.0099], ["O", "4e", 0.2725, 0.1242, 0.39], ["O", "4e", 0.2997, 0.6238, 0.2144], ["O", "4e", 0.3299, 0.1253, 0.201], ["O", "4e", 0.4063, 0.6967, 0.8644], ["O", "4e", 0.4076, 0.0556, 0.8642]], "relaxed_in": "r²SCAN", "starting_structure": "a measured one from the Crystallography Open Database"}, "ground_state": {"method": "r²SCAN", "program": "our DFT code", "energy_above_hull_meV_per_atom": 0, "magnetic_order": "none"}, "notes_on_the_results": {"notes": ["The rest of the states lies in shells that aren't named, such as most elements' outer s, or in no orbital, as between the atoms. At the conduction-band bottom it is so large that the named shells are a poor description. Most metals' empty p shells aren't projected on, so their neighbours' counts and shares take in part of that weight."]}, "run_times": {"this_property": ["Our DFT code, r²SCAN single point with density of states, 2 runs (60 atoms, 48 k-points, 256-point k-mesh for the density of states): 3.6 to 3.8 min each on 16 vCPUs (AMD EPYC).", "Of these, the runs added for the analysis of the shells (methods run: r²SCAN) used 61 vCPU-minutes.", "Of these, the runs added for the analysis of the band edges (methods run: r²SCAN) used 58 vCPU-minutes.", "A calculation may also rest on runs that weren't added for it."]}}